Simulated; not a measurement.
{"formula": "Sr3AlSb3", "space_group": "Cmce", "property": "vacancy", "of": {"defect": "Al vacancy", "charge": 0}, "method": {"name": "r²SCAN+rVV10 supercell, relaxed in a fixed cell", "program": "dft", "known_error": "In 25 pure metals the vacancy's energy was 0.3 eV from the measured one on average and up to 1.1 eV off, and five vacancies other than O's in compounds with a gap were 0.2 to 1.1 eV too low; no alloy or metallic compound was checked, and of magnetic compounds only two oxides, whose O vacancies were 0.3 and 0.9 eV too high."}, "notes": ["It is in a supercell of 84 atoms that repeats every 13.5 Å.", "In the compound the chemical potential of Al is at most its element's, and wherever it is lower, the vacancy costs less by as much.", "This functional tends to spread holes that may really be localised, with a distortion and a deep level, and no starting structure was made to localise a single one.", "Only the neutral defect was calculated, though in a crystal with a gap a charged one may cost less.", "The values leave out spin–orbit coupling.", "The remaining notes are on the crystal's structure and ground state.", "Without spin–orbit coupling, a narrow gap in r²SCAN+rVV10 of a compound of Sb, Te, Hg or Tl can be too wide as well as too narrow.", "With spin–orbit coupling a gap in r²SCAN+rVV10 is usually too narrow, so it needn't be nearer the real one than the gap without."], "caution": "Some of these results are doubtful; see the notes after them.", "structure": {"cell": {"a": 20.419, "b": 6.906, "c": 13.525}, "sites": [["Sr", "8f", 0, 0.1888, 0.1466], ["Sr", "16g", 0.1758, 0.1968, 0.8702], ["Al", "8d", 0.4138, 0, 0], ["Sb", "8f", 0, 0.2126, 0.3929], ["Sb", "16g", 0.1605, 0.2114, 0.6223]], "relaxed_in": "r²SCAN+rVV10", "starting_structure": "a calculated one from the Materials Project"}, "values": {"formation_energy_with_its_atom_put_in_its_element_eV": 2.15, "the_same_with_no_atom_moved_eV": 2.57, "element_as": "fcc Al (space group Fm-3m)", "change_of_net_moment_muB": 0.9}, "ground_state": {"method": "r²SCAN+rVV10", "program": "dft", "energy_above_hull_meV_per_atom": 0, "magnetic_order": "none"}, "notes_on_the_results": {"notes": ["Relaxing moves the nearest atoms: 4 Sb by 0.10 Å outwards on average.", "The crystal's gap in r²SCAN+rVV10 is 0.80 eV, and the vacancy leaves 3.0 holes in the valence band or near it. Electrons or holes crowd the band of so small a cell, and an estimate of that, 0.12 eV, has been taken off the energy. Even so, the vacancy's energy can lie 0.5 eV from a lone one's.", "A learned potential (PET-OMat) gave DFT its first guess, and found no other low minimum by pushing the atoms around this vacancy. From the undistorted crystal, DFT reached the same energy. Six further starting structures for DFT had a new bond between two of the vacancy's anions, or one anion moved into the empty site. Those gave no clearly lower form. Also relaxed: the same site from a starting structure with an anion in the empty site, 0.29 eV higher (its largest move is Sb's 0.59 Å and its shortest new contact is Sb–Sb at 3.29 Å).", "The remaining notes are on the crystal's structure and ground state.", "The ground state's band edges weren't searched for again with spin–orbit coupling, so its gap with that may be too wide."]}, "run_times": {"this_property": ["The learned potential PET-OMat, relaxations of a supercell with a vacancy (83 atoms, 1 defect position): 60 s on 16 vCPUs (AMD EPYC).", "r²SCAN+rVV10 relaxation in a fixed cell, 4 runs (4 k-points): from 46 s (84 atoms, 5 steps) to 84 s (83 atoms, spin-polarised, 5 steps) on 16 vCPUs (AMD EPYC), summing to 4.5 min.", "r²SCAN+rVV10 relaxation in a fixed cell, 12 runs (83 atoms, 4 k-points): from 5 s (5 steps) to 10 s (18 steps) on one H100 GPU, summing to 81 s.", "r²SCAN+rVV10 single point, 7 runs (83 atoms, spin-polarised): from 43 s (4 k-points) to 6.6 min (3×3×3 k-mesh) on 16 vCPUs, summing to 15 min.", "r²SCAN+rVV10 single point, 12 runs: from 3 s (28 atoms, 81 k-points) to 5 s (83 atoms, 4 k-points, spin-polarised) on one H100 GPU, summing to 56 s.", "Together these used 5.4 vCPU-hours and 2.3 min of an H100.", "Its runs, timed or not, include those on the perfect crystal, but not any shared ones behind its element's energy."]}}